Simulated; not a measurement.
{"formula": "La4SbAs2", "space_group": "Cmcm", "property": "plasma frequency and Fermi velocity", "method": {"name": "r²SCAN+rVV10", "program": "The DFT code and BoltzTraP2 26.3.1", "known_error": "In our tests on 28 metals, its plasma frequencies missed the measured ones by 13% in the median and were mostly too high, most of all in the magnets Fe and FeSn, at 1.7 and 2.6 times the measured."}, "notes": ["BoltzTraP2 interpolated the bands from 750 irreducible k-points. The sums over the Fermi surface are at 300 K, without spin–orbit coupling. The plasma frequency is Drude's, unscreened. All electrons are taken to have one mean free path λ, which isn't calculated. Correlations that make electrons heavier are left out.", "These are the figures of the magnetic order that is given, and can change much with that order."], "structure": {"cell": {"a": 4.393, "b": 14.263, "c": 14.494}, "sites": [["La", "4a", 0, 0, 0], ["La", "4c", 0, 0.4426, 0.25], ["La", "8f", 0, 0.2691, 0.6199], ["Sb", "4c", 0, 0.1065, 0.25], ["As", "8f", 0, 0.3639, 0.0606]], "relaxed_in": "r²SCAN+rVV10", "starting_structure": "a calculated one from the Alexandria database"}, "values": {"plasma_frequency_eV": 1.83, "rms_fermi_velocity_1e5_m_per_s": 2.53, "resistivity_times_mean_free_path_1e-16_ohm_m2": 39.3, "lowest_plasma_frequency_eV": 1.17, "highest_plasma_frequency_eV": 2.25, "resistivity_times_mean_free_path_along_best_axis_1e-16_ohm_m2": 26.1, "resistivity_times_mean_free_path_along_worst_axis_1e-16_ohm_m2": 82.7}, "ground_state": {"method": "r²SCAN+rVV10", "program": "dft", "energy_above_hull_meV_per_atom": 47, "magnetic_order": "antiferromagnetic"}, "notes_on_the_results": {"notes": ["The plasma frequency is 2.25 eV along a, 1.91 along b and 1.17 along c, with a root mean square of 1.83. On their own k-mesh, these sums have 0.65 states per eV and atom at the Fermi level.", "The resistivity times λ is 26.1 × 10⁻¹⁶ Ω m² along a, 38.5 along b and 82.7 along c, with a harmonic mean of 39.3.", "The remaining notes are on the crystal's structure and ground state.", "Each spin is spread over several atoms or lies between them. The spin density's absolute value adds up to 0.91 μB per formula unit, and the moments within atomic spheres, without their signs, to 0.19. The state that counts as parallel spins has a net moment of 0.87 μB per formula unit. DFT often gives a metal weak moments that the real one lacks, so this one's may not be real."]}, "run_times": {"this_property": ["r²SCAN+rVV10 single point with band energies, 10 runs (28 atoms, 96 k-points, spin-polarised): from 98 s (bands at 28 k-points) to 22 min (bands at 375 k-points) on 16 vCPUs (Intel Xeon), summing to 1.7 h.", "BoltzTraP2, band interpolation and Boltzmann transport, 5 runs (28 atoms): from 2 s (20 bands, 28 irreducible k-points) to 8 s (24 bands, 750 irreducible k-points) on 16 vCPUs, summing to 21 s.", "Together these used 28 vCPU-hours."]}}